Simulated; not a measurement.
{"formula": "BaSm2CuO5", "space_group": "Pnma", "property": "relaxed structure and ground state", "method": {"name": "PBEsol", "program": "our DFT code", "in_general": "The crystal is relaxed with density functional theory in our DFT code, a plane-wave PAW code, using PBEsol, a GGA functional, with spin. DFT starts from a learned potential's guess (PET-MAD or PET-OMat) where that lies near the starting structure, and from the starting structure too where the guess goes far. A few collinear magnetic orders are tried wherever a moment survives, and the relaxation keeps the starting symmetry unless such an order lowers it. All this is at 0 K, for perfectly ordered crystals, without zero-point energy, spin–orbit coupling, a Hubbard U or long-range dispersion forces.", "caveats": ["Sm's empty 4f level may really lie below the conduction band, and narrow the gap.", "Holding 4f in the core can leave false steps in formation energy against La and Lu, which keep it in the valence. We haven't measured them in PBEsol. A frozen 4f shell overstates the lanthanides' contraction. In our r²SCAN tests against measured cells, insulators' volumes were typically 2% too large with Pr or Nd and 1 to 2% too small with Dy to Tm, against 0.5% too large with Y, La or Lu.", "Our PAW files hold the 4f electrons of Sm in the core, as those of a trivalent ion, so its 4f moments and levels are left out unless a method treats that shell by name."]}, "notes": ["Sm is calculated as trivalent, with its 4f electrons held in the core, so their moment and levels are left out. Its PAW file is pslibrary's, regenerated by Quantum ESPRESSO 7.5's atomic code with an added f projector that was set by agreement with VASP.", "Holding 4f in the core can leave false steps in formation energy against La and Lu, which keep it in the valence. We haven't measured them in PBEsol. A frozen 4f shell overstates the lanthanides' contraction. In our r²SCAN tests against measured cells, insulators' volumes were typically 2% too large with Pr or Nd and 1 to 2% too small with Dy to Tm, against 0.5% too large with Y, La or Lu. Sm's empty 4f level may really lie below the conduction band, and narrow the gap."], "values": {"volume_Å3_per_atom": 14.13, "density_g_per_cm3": 7.59, "formation_energy_eV_per_atom": -2.699, "band_gap_eV": 0.76, "least_direct_gap_eV": 0.78, "magnetic_order_without_4f_moments": "antiferromagnetic", "net_spin_moment_without_4f_moments_μB_per_formula_unit": 0.0, "largest_atomic_spin_moment_without_4f_moments_μB": 0.53}, "structure": {"cell": {"a": 12.28, "b": 5.716, "c": 7.247}, "sites": [["Ba", "4c", 0.0932, 0.25, 0.0682], ["Sm", "4c", 0.2117, 0.25, 0.6122], ["Sm", "4c", 0.4253, 0.25, 0.8955], ["Cu", "4c", 0.3392, 0.25, 0.283], ["O", "4c", 0.4023, 0.25, 0.5744], ["O", "8d", 0.0667, 0.5106, 0.6685], ["O", "8d", 0.227, 0.0076, 0.349]], "relaxed_in": "PBEsol", "starting_structure": "a measured one from the Crystallography Open Database", "before_relaxation": {"space_group": "Pnma", "cell": {"a": 12.405, "b": 5.744, "c": 7.283}, "sites": [["Ba", "4c", 0.0942, 0.25, 0.0679], ["Sm", "4c", 0.211, 0.25, 0.6146], ["Sm", "4c", 0.4261, 0.25, 0.8946], ["Cu", "4c", 0.3408, 0.25, 0.2868], ["O", "4c", 0.405, 0.25, 0.576], ["O", "8d", 0.063, 0.511, 0.668], ["O", "8d", 0.226, 0.006, 0.351]]}}, "measured": ["Measured at an unlisted temperature: a = 12.405 Å, b = 5.744 Å and c = 7.283 Å (Schiffler and Müller-Buschbaum, Zeitschrift für anorganische und allgemeine Chemie, 1986; COD 2002374). The relaxed volume is 2.0% smaller. In the measured cell, the relaxed fractional coordinates put every atom within 0.05 Å of its measured place."], "notes_on_the_results": {"notes": ["Relaxed BaSm₂CuO₅: space group Pnma, 36 atoms in the primitive cell, 14.13 Å³ per atom, 7.59 g/cm³", "Neighbours: Ba has 11 O at 2.56 to 3.27 Å. Sm1 has 7 O (5 at 2.36 and 2 at 2.38 Å). Sm2 has 7 O at 2.33 to 2.41 Å and 1 Cu at 3.00 Å. Cu has 5 O (2 at 1.97, 2 at 2.01 and 1 at 2.25 Å) and 2 Sm at 2.85 and 3.00 Å [CuO₅ square pyramid]. O1 has 1 Cu at 2.25 Å, 2 Sm at 2.34 and 2.36 Å and 3 Ba (1 at 2.56 and 2 at 2.86 Å). O2 and O3 have 1 Cu at 1.97 to 2.01 Å, 3 Sm at 2.33 to 2.41 Å and 2 Ba at 2.96 to 3.27 Å. The shortest Ba–Cu distance is 3.30 Å, Sm–Sm 3.33 Å, Ba–Sm 3.61 Å and Ba–Ba 3.79 Å.", "Formation energy: −2.699 eV per atom, from bcc Ba (space group Im-3m), rhombohedral Sm (space group R-3m), fcc Cu (space group Fm-3m) and O₂ molecules.", "Magnetism: antiferromagnetic, with no net moment. Spins are opposed in half of the Cu–Cu pairs at 5.11 Å and in all at 5.72 Å. The spins form alternating (011) layers, 4.5 Å apart. The moments within atomic spheres, whose radii are about 0.4 of each atom's shortest bond and so grow with it, are Cu ±0.53, O2 ±0.09, O3 ±0.09 μB. Sm's 4f moment is left out, since its 4f electrons are held in the core.", "This is the lowest state found from 14 collinear starts. On the structure relaxed from parallel spins, rougher runs with fewer k-points give the states these energies in meV per Cu, by the share of Cu–Cu pairs that are opposed: this order (half at 5.11 Å, half at 5.80 Å, none at 6.16 Å and all at 7.25 Å), −22; half at 5.11 Å, half at 5.80 Å, none at 6.16 Å and none at 7.25 Å, −22; none at 5.11 Å, all at 5.80 Å, all at 6.16 Å and none at 7.25 Å, −22; all at 5.11 Å, none at 5.80 Å, all at 6.16 Å and none at 7.25 Å, −19.3; parallel, 0. With the full k-points, and relaxed only where that promised a gain, this state lies 23 meV per Cu below parallel spins. Relaxing this order promised next to no gain, so its structure is the one to which the parallel start relaxed. The list leaves out further states, from −13.4 up.", "Band gap (PBEsol): 0.76 eV, indirect. The least direct gap is 0.78 eV. That is in the zone of the magnetic cell, which is twice as large as the crystal's primitive cell and folds its bands."]}, "run_times": {"this_calculation": ["The learned potential PET-OMat, first guess at the structure, which DFT may not use (36 atoms): 9 s on 4 vCPUs (Intel Xeon).", "Our DFT code, PBEsol single point, 9 runs (36 atoms): from 15 s (24 k-points, light settings) to 79 s (16 k-points, spin-polarised) on 4 vCPUs (AMD EPYC), summing to 6.9 min.", "Our DFT code, PBEsol single point, 14 runs (spin-polarised): from 18 s (72 atoms, 15 k-points, light settings) to 89 s (72 atoms, 48 k-points) on 16 vCPUs, summing to 9.8 min.", "Our DFT code, PBEsol relaxation (36 atoms, 40 k-points, spin-polarised, 7 steps): 3.9 min on 16 vCPUs (Intel Xeon).", "Our DFT code, PBEsol single point with band energies, 3 runs (72 atoms, 48 k-points, spin-polarised): from 2.6 min (bands at 10 k-points) to 11 min (bands at 47 k-points) on 16 vCPUs, summing to 21 min.", "Together these used 9.8 vCPU-hours."]}}